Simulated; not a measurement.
{"formula": "CdSnAs2", "space_group": "I-42d", "property": "sound speeds, the Debye temperature, and rough estimates of the thermal conductivity", "method": {"name": "Christoffel's equation for sound, starting from the crystal as relaxed in rev-vdW-DF2", "program": "VASP 6.6.1", "run_in": "rev-vdW-DF2", "by_quantity": ["Debye temperature, longitudinal speed of sound, transverse speed of sound: rev-vdW-DF2, from the elastic constants"], "in_general": "The elastic constants, from strained cells in the ground state's own method, give the speeds and the Debye temperature. Cahill's model gives the conductivity of a glass, and Slack's formula a rough one for the crystal, with no scattering calculated and the anharmonicity guessed from Poisson's ratio. In our test on 51 measured crystals, with r²SCAN's elastic constants, Slack's was typically off by a factor of 2.6, either way. The ground state's own program gives the stresses. Our own scripts fit the elastic constants to them, and apply the published formulas."}, "structure": {"cell": {"a": 6.168, "c": 12.1}, "sites": [["Cd", "4a", 0, 0, 0], ["Sn", "4b", 0, 0, 0.5], ["As", "8d", 0.2519, 0.25, 0.125]], "relaxed_in": "rev-vdW-DF2", "starting_structure": "a calculated one from the Materials Project"}, "values": {"longitudinal_sound_speed_of_a_polycrystal_in_km/s": 3.81, "shear_sound_speed_of_a_polycrystal_in_km/s": 2.02, "Debye_mean_of_the_sound_speeds_in_km/s": 2.24, "highest_sound_speed_in_any_direction_in_km/s": 4.06, "lowest_sound_speed_in_any_direction_in_km/s": 1.6, "acoustic_impedance_of_a_polycrystal_in_MRayl": 21.0, "Debye_temperature_from_the_elastic_constants_in_K": 218, "least_lattice_thermal_conductivity_at_300_K_by_Cahill's_model_in_W/(m_K)": 0.45, "lattice_thermal_conductivity_at_300_K_by_Slack's_formula_in_W/(m_K)": 2.4}, "notes_on_the_results": {"notes": ["Sound, from the elastic constants by VASP's rev-vdW-DF2: in a polycrystal 3.81 km/s lengthwise and 2.02 in shear, from a bulk modulus of 49.9 GPa, a shear modulus of 22.5 GPa and a density of 5.50 g/cm³. Its acoustic impedance is 21.0 MRayl.", "The three waves' speeds in km/s are 3.55, 2.37 and 2.35 along a; 3.51, 2.37 and 2.37 along c. Over all directions they range from 1.60 to 4.06.", "Debye temperature: 218 K, from a mean speed of 2.24 km/s, which is over the single crystal's directions and weights the slowest waves most.", "Cahill's model gives 0.45 W/(m K) at 300 K for the conductivity that its lattice would have as a glass, which is roughly the least that it could have.", "Slack's formula gives 2.4 W/(m K) at 300 K, for 8 atoms in the primitive cell and a Grüneisen parameter of 1.80, which is only guessed from Poisson's ratio, 0.30. No scattering of phonons was calculated."]}, "run_times": {"this_calculation": ["The learned potential PET-OMat, finite-difference Hessian to precondition DFT's relaxation, 4 runs (8 atoms): 8 to 9 s each on 4 vCPUs (AMD EPYC), summing to 35 s.", "VASP, rev-vdW-DF2 relaxation in a fixed cell for the elastic constants, 4 runs (8 atoms, 11×11×11 k-mesh): from 10 min (2 steps) to 37 min (3 steps) on 16 vCPUs, summing to 94 min.", "Together these used 25 vCPU-hours."]}}